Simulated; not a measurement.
{"formula": "Zr3Sn2Se8", "space_group": "C2/m", "property": "point defect", "of": {"defect": "Sn vacancy"}, "method": {"name": "r²SCAN+rVV10 supercell at one k-point, searched from several starting structures in PBEsol, corrected for its size, and set against HSE06's band edges", "program": "VASP 6.6.1, with our DFT code for the band edges and the permittivity, and pydefect 0.10.1 for the correction"}, "notes": ["Charges from +4 to −2 were calculated, in a supercell of 52 atoms whose images lie 10.2 Å apart. There, at one mean-value k-point, away from Γ, VASP relaxed 38 defect structures with PBEsol, and then, with r²SCAN+rVV10, the best at each charge that the defect held. A relaxation stops, often at its first step in the second functional, once it is predicted to gain under 4 meV more in the first or 8 meV in the second, and that gain is counted. One that runs out of steps may have up to 50 meV left. The size correction (after Kumagai and Oba) uses a static permittivity of 35 to 97 by axis."], "caution": "Some of these results are doubtful; see the notes after them.", "values": {"host_band_gap_eV": 0.9, "stable_charges": [0, -2], "further_charges_may_be_stable": true, "transition_levels": [{"charges": "0/-2", "above_valence_band_eV": 0.06, "below_conduction_band_eV": 0.84}], "formation_energy_with_fermi_level_at_valence_band_top_eV": {"+2": 1.93, "0": 1.05, "-2": 1.16}, "formation_energy_with_fermi_level_in_mid_gap_eV": 0.26, "growth_for_these_energies": {"favours_the_defect": "most", "chemical_potentials_from_elements_at_0_K_eV": {"Sn": -0.6}, "in_equilibrium_with": ["the phases into which the crystal would decompose, in its place", "solid ZrSe₂ from the Materials Project", "solid ZrSnSe₃ (structure by analogy)", "solid SnSe₂ from the Materials Project"]}, "opposite_growth": {"chemical_potentials_from_elements_at_0_K_eV": {"Sn": 0.0}, "in_equilibrium_with": ["the phases into which the crystal would decompose, in its place", "elemental Sn"], "adds_to_formation_energy_eV": 0.6}}, "structure": {"cell": {"a": 14.494, "b": 7.68, "c": 6.749, "beta": 107.25}, "sites": [["Zr", "2a", 0, 0, 0], ["Zr", "4h", 0, 0.2623, 0.5], ["Sn", "4i", 0.2513, 0, 0.8341], ["Se", "4i", 0.1093, 0, 0.3982], ["Se", "4i", 0.3835, 0, 0.5614], ["Se", "8j", 0.1119, 0.2426, 0.9013]], "relaxed_in": "r²SCAN+rVV10", "starting_structure": "a calculated one from the Alexandria database"}, "ground_state": {"method": "r²SCAN+rVV10", "program": "our DFT code", "energy_above_hull_meV_per_atom": 82, "magnetic_order": "none"}, "notes_on_the_results": {"notes": ["Aligned by the mean electrostatic potential, HSE06's valence-band top lies 0.14 eV below r²SCAN+rVV10's, and its conduction-band bottom 0.17 eV above r²SCAN+rVV10's, whose gap is 0.59 eV with the supercell's settings. These values leave out spin–orbit coupling, which hardly changes the ground state's gap. Unless it is said below, a deep level stays put while those edges move, so its depth changes by that edge's shift.", "The level (0/−2) takes more than one electron at once, but there the charge −1 lies 0.05 eV higher by a hydrogen-like estimate, so near that a negative U isn't shown. No positive state was found to be stable in the gap (though the crossing (+2/0) lies only 0.44 eV inside the valence band).", "At a charge of −2, its 6 nearest Se (at first 2.88 to 3.05 Å away) move by under 0.05 Å on average. At a charge of 0, its 6 nearest Se (at first 2.88 to 3.05 Å away) move by up to 0.1 Å outwards and 0.6 Å inwards, and two Se have formed a bond of 2.40 Å.", "These energies put the crystal 82 meV per atom above its competing phases of other formulas, so it is taken as level with them, which narrows the chemical potentials' range or fixes them.", "At a charge of +2 at least one starting structure didn't settle, or rearranged the whole cell, and is left out. At a charge of 0 or above, the vacancy's holes can bond the anions around it in many ways. So further starting structures brought those anions together, or moved one towards the empty site. The most promising new structures, if any, were also relaxed in r²SCAN+rVV10, and count where it finds them clearly lower. A still lower one isn't ruled out.", "With the Fermi level at the valence-band top, the formation energy is 2.72 eV at a charge of +4 and 2.34 eV at +3. By these runs those charges are never stable, and in a larger cell the defect may not keep them.", "With the Fermi level less than 0.32 eV below the conduction-band bottom its energy is below zero, so it would form until it had pushed the Fermi level back. No growth is in equilibrium with so unstable a crystal. Its own atoms' chemical potentials are on average 0.08 eV higher than those that are used, and one element's may be many times that, which would shift the formation energies, but not the levels.", "The remaining notes are on the crystal's structure and ground state.", "At its size, the gap in r²SCAN+rVV10 is typically 20 to 40% too narrow, by our tests, and can be under half the real one."], "on_the_method": {"known_error": "This sort of defect wasn't checked systematically, but donors' levels deeper than 0.1 eV were 0.4 eV from measured ones on average, and anion vacancies' 0.6 eV; formation energies were 0.5 eV off for Schottky and Frenkel pairs, nearly all in halides, and a like calculation of neutral oxygen vacancies was 0.8 eV off."}}, "run_times": {"this_property": ["Our DFT code, r²SCAN single point, 2 runs (13 atoms): 13 s (30 k-points) and 20 s (120 k-points) on 4 vCPUs (Intel Xeon).", "Our DFT code, r²SCAN single point with band energies, 2 runs (13 atoms, 72 k-points): 12 s (bands at 37 k-points) and 16 s (bands at 117 k-points) on 16 vCPUs (AMD EPYC).", "Our DFT code, r²SCAN single point with band energies, 2 runs (13 atoms): 17 s (60 k-points, bands at 4 k-points) and 19 s (72 k-points, bands at 17 k-points) on 4 vCPUs.", "Our DFT code, HSE06 single point with band energies (13 atoms, 48 k-points, bands at 3 k-points): 7.1 min on 16 vCPUs (Intel Xeon).", "Our DFT code, r²SCAN DFPT Γ-point phonons, permittivity and Born charges with their ground state (13 atoms, 72 k-points, 252-point k-mesh for the density and further k-points of its own for the field's response): 5.4 min on 16 vCPUs (Intel Xeon).", "pydefect, finite-size charge corrections, 33 runs: 2 to 7 s each on 4 vCPUs (AMD EPYC), summing to 88 s.", "Its runs, timed or not, include those on the perfect crystal, and any on an element, but not those behind its hull of competing phases."]}}